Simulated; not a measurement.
{"formula": "CuAl2O4", "space_group": "Fd-3m", "property": "relaxed structure and ground state", "method": {"name": "B3LYP", "program": "dft", "in_general": "The crystal is relaxed with density functional theory in a plane-wave PAW code, using B3LYP, a hybrid functional that was fitted to molecules, with a fifth of exact exchange, with spin. DFT starts from a learned potential's guess (PET-MAD or PET-OMat) where that lies near the starting structure, and from the starting structure too where the guess goes far. A few collinear magnetic orders are tried wherever a moment survives, and the relaxation keeps the starting symmetry unless such an order lowers it. All this is at 0 K, for perfectly ordered crystals, without zero-point energy, spin–orbit coupling, a Hubbard U or long-range dispersion forces. Here r²SCAN relaxes each crystal first and searches its magnetic orders. B3LYP then relaxes it again on a coarser k-mesh, and its energy is corrected to the usual mesh by the change that r²SCAN shows between the two. In HSE06, where we tested it, that leaves an error of about 2 meV per atom in an insulator, and up to 20 in a metal. Where both functionals give a crystal no moments and a gap of over 0.15 eV, and r²SCAN shows that the coarser mesh displaces its structure, that is corrected in the same way.", "caveats": ["It is calculated as a normal spinel, with all the Cu on the tetrahedral sites. Real samples are partly inverted."]}, "values": {"volume_Å3_per_atom": 9.62, "density_g_per_cm3": 4.47, "formation_energy_eV_per_atom": -2.59, "band_gap_eV": 2.7, "least_direct_gap_eV": 2.73, "magnetic_order": "antiferromagnetic", "net_spin_moment_μB_per_formula_unit": 0.0, "largest_atomic_spin_moment_μB": 0.75}, "structure": {"origin_choice": 2, "cell": {"a": 8.137}, "sites": [["Cu", "8a", 0.125, 0.125, 0.125], ["Al", "16d", 0.5, 0.5, 0.5], ["O", "32e", 0.2647, 0.2647, 0.2647]], "relaxed_in": "B3LYP", "starting_structure": "a calculated one from the Materials Project", "before_relaxation": {"space_group": "Fd-3m", "origin_choice": 2, "cell": {"a": 8.062}, "sites": [["Cu", "8a", 0.125, 0.125, 0.125], ["Al", "16d", 0.5, 0.5, 0.5], ["O", "32e", 0.2645, 0.2645, 0.2645]]}}, "notes_on_the_results": {"notes": ["Relaxed CuAl₂O₄: space group Fd-3m, 14 atoms in the primitive cell, 9.62 Å³ per atom, 4.47 g/cm³", "Neighbours: Cu has 4 O at 1.97 Å [CuO₄ tetrahedron]. Al has 6 O at 1.92 Å [AlO₆ octahedron, angles 83 to 97°]. O has 3 Al at 1.92 Å and 1 Cu at 1.97 Å. The shortest Al–Al distance is 2.88 Å, Cu–Al 3.37 Å and Cu–Cu 3.52 Å.", "Formation energy: −2.590 eV per atom, from fcc Cu (space group Fm-3m), fcc Al (space group Fm-3m) and O₂ molecules.", "Magnetism: antiferromagnetic, with no net moment. Spins are opposed in 1/4 of the Cu–Cu pairs at 3.52 Å. The spins form (111) layers 1.2 to 3.5 Å apart, two up and two down. The moments within atomic spheres, whose radii are about 0.4 of each atom's shortest bond and so grow with it, are Cu ±0.75; O ±0.09 and ±0.01 μB. r²SCAN searched the magnetic orders from 20 collinear starts, and its best with opposed spins was then relaxed in B3LYP, as were parallel spins. In B3LYP it lies 4.4 meV per Cu below them.", "This order strains the crystal by up to 1.6% and shifts atoms by up to 0.05 Å, which is averaged out in the structure above. Before that averaging, Cu has 4 O (1 at 1.88 and 3 at 2.00 Å).", "r²SCAN had relaxed the crystal to 9.42 Å³ per atom.", "Band gap (B3LYP): 2.70 eV, indirect. The least direct gap is 2.73 eV. That is in the zone of the magnetic cell, which is twice as large as the crystal's primitive cell and folds its bands. On this structure r²SCAN's gap is 0.25 eV, and its least direct gap is 0.26 eV."]}, "run_times": {"this_calculation": ["r²SCAN single point, 3 runs (14 atoms, spin-polarised): from 8 s to 27 s (both of those: 5×5×5 k-mesh, light settings) on 4 vCPUs (AMD EPYC), summing to 45 s.", "r²SCAN relaxation, 5 runs (spin-polarised): from 8 s (14 atoms, 7×7×7 k-mesh, 5 steps) to 16 s (28 atoms, 196 k-points, 6 steps) on 16 vCPUs (AMD EPYC), summing to 62 s.", "r²SCAN single point, 18 runs: from 3 s (14 atoms, 5×5×5 k-mesh, light settings) to 38 s (14 atoms, 7×7×7 k-mesh, spin-polarised) on 4 vCPUs, summing to 4.8 min.", "r²SCAN single point, 11 runs (spin-polarised): from 4 s (28 atoms, 98 k-points, light settings) to 13 s (14 atoms, 9×9×9 k-mesh) on 16 vCPUs, summing to 93 s.", "B3LYP single point, 3 runs (spin-polarised): from 32 s (14 atoms, 4×4×4 k-mesh) to 54 s (28 atoms, 32 k-points) on 16 vCPUs, summing to 2.0 min.", "PBEsol+U single point, 4 runs (spin-polarised): from 14 s (14 atoms, 3×3×3 k-mesh) to 19 s (28 atoms, 16 k-points) on 4 vCPUs (Intel Xeon), summing to 67 s.", "PBEsol+U search for the lowest filling of the orbitals, 2 runs (spin-polarised, light settings): 45 s (14 atoms, 3×3×3 k-mesh) and 68 s (28 atoms, 16 k-points) on 4 vCPUs (Intel Xeon).", "B3LYP single point, 2 runs (spin-polarised): 34 s (14 atoms, 4×4×4 k-mesh) and 82 s (28 atoms, 32 k-points) on 16 vCPUs (AMD EPYC).", "B3LYP relaxation, 2 runs (spin-polarised): 78 s (14 atoms, 4×4×4 k-mesh, 7 steps) and 2.0 min (28 atoms, 32 k-points, 8 steps) on 16 vCPUs (AMD EPYC).", "r²SCAN single point with band energies, 2 runs (28 atoms, 200 k-points, spin-polarised): 16 s (bands at 14 k-points) and 26 s (bands at 68 k-points) on 16 vCPUs (AMD EPYC).", "B3LYP single point with band energies (28 atoms, 36 k-points, bands at 1 k-point, spin-polarised): 66 s on 16 vCPUs (AMD EPYC).", "Together these used 3.7 vCPU-hours."]}}